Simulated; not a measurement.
{"formula": "Li3PmSc2S6", "space_group": "C2/m", "property": "relaxed structure and formation energy", "method": {"name": "r²SCAN", "program": "our DFT code", "known_error": "On compounds of trivalent lanthanides with 4f in the core in our tests, it missed measured volumes by 1.5% and five formation enthalpies by 0.1 eV per atom on average. Its competing phases and elements may have used any of our builds. Put on one zero, their energies agreed within 0.13 meV per atom in nine of ten, but about one magnetic run in fifty ended in another state."}, "notes": ["A learned potential took the relaxation's first steps, and DFT finished it. No distortion of lower symmetry was looked for, except any that an order of spins or orbitals brings, so the crystal may be unstable against one.", "The hull is built from a list of measured and predicted phases of these elements, in the same method. Most of those were relaxed by a learned potential and then loosely by DFT, which in a few left the potential's cell as it was.", "The density takes Pm's mass number as 145.", "A label such as Li1 counts that element's sites, in the structure's order.", "Our list of phases has no other structure of this formula, so none was compared.", "Pm is calculated as trivalent, with its 4f electrons held in the core, so their moment and levels are left out. Its PAW file is pslibrary's, regenerated with an added f projector that was set by agreement with VASP.", "Holding 4f in the core leaves false steps in formation energy from one lanthanide to the next. The energy above the hull mostly cancels these steps. A frozen 4f shell overstates the lanthanides' contraction. In our r²SCAN tests against measured cells, insulators' volumes were typically 2% too large with Pr or Nd and 1 to 2% too small with Dy to Tm, against 0.5% too large with Y, La or Lu.", "Promethium has no stable isotope, so this crystal is radioactive.", "The gap in r²SCAN is usually too narrow, but the 4f levels that are left out, above all Pr's and Tb's, can really lie inside a wide gap, and make the real one narrower still."], "values": {"formation_energy_eV_per_atom": -2.019, "energy_above_hull_meV_per_atom": 18, "band_gap_eV": 2.0, "gap_is_direct": false, "least_direct_gap_eV": 2.47, "density_g_per_cm3": 3.22, "volume_Å3_per_atom": 19.27, "magnetic_order_without_4f_moments": "none", "dimensions_of_bonding": 3, "is_polar": false, "nearest_neighbours_Å": {"Li–S": 2.57, "Sc–S": 2.6, "Pm–S": 2.77}, "neighbours": {"Li1": "6 S (2 at 2.58 and 4 at 2.77 Å) [LiS₆ octahedron, angles 86 to 94°]", "Li2": "6 S (2 at 2.57, 2 at 2.76 and 2 at 2.79 Å) [LiS₆ octahedron, angles 87 to 95°]", "Pm": "6 S (4 at 2.77 and 2 at 2.78 Å) [PmS₆ octahedron, angles 86 to 94°]", "Sc": "6 S (2 at 2.60 and 4 at 2.61 Å) [ScS₆ octahedron, angles 86 to 93°]", "S1": "3 Li (1 at 2.58 and 2 at 2.79 Å), 2 Sc at 2.61 Å and 1 Pm at 2.78 Å", "S2": "3 Li (1 at 2.57, 1 at 2.76 and 1 at 2.77 Å), 2 Sc at 2.60 and 2.61 Å and 1 Pm at 2.77 Å"}, "shortest_distances_of_other_pairs_Å": {"Li–Sc": 3.74, "Li–Li": 3.76, "Li–Pm": 3.78, "Pm–Sc": 3.81, "Sc–Sc": 3.81}, "lowest_mixture_of_other_formulas": [{"formula": "LiScS2", "space_group": "R-3m", "share_of_atoms": 0.667, "formation_energy_eV_per_atom": -2.023, "structure_is_from": "the Materials Project"}, {"formula": "Pm2S3", "space_group": "Pnma", "share_of_atoms": 0.208, "formation_energy_eV_per_atom": -2.397, "structure_is_by_analogy": true}, {"formula": "Li2S", "space_group": "Fm-3m", "share_of_atoms": 0.125, "formation_energy_eV_per_atom": -1.511, "structure_is_from": "the Materials Project"}], "energy_above_that_mixture_meV_per_atom": 18}, "structure": {"cell": {"a": 6.598, "b": 11.44, "c": 6.505, "beta": 109.63}, "sites": [["Li", "2a", 0, 0, 0], ["Li", "4g", 0, 0.3288, 0], ["Pm", "2d", 0, 0.5, 0.5], ["Sc", "4h", 0, 0.1666, 0.5], ["S", "4i", 0.2276, 0, 0.746], ["S", "8j", 0.2426, 0.1769, 0.257]], "relaxed_in": "r²SCAN", "before_relaxation": {"source": "a calculated one from the Alexandria database", "space_group": "C2/m", "cell": {"a": 6.604, "b": 11.447, "c": 6.511, "beta": 109.75}, "sites": [["Li", "2a", 0, 0, 0], ["Li", "4g", 0, 0.3303, 0], ["Pm", "2d", 0, 0.5, 0.5], ["Sc", "4h", 0, 0.1667, 0.5], ["S", "4i", 0.229, 0, 0.747], ["S", "8j", 0.242, 0.1766, 0.2561]]}}, "notes_on_the_results": {"notes": ["Through its 6 S, each Li shares edges with 6 Li, 2 Pm and 4 Sc, and corners with 2 Pm and 4 Sc. Through its 6 S, Pm shares edges with 6 Li and 6 Sc, and corners with 6 Li. Through its 6 S, Sc shares edges with 6 Li, 3 Pm and 3 Sc, and corners with 6 Li.", "The formation energy is relative to bcc Li, double hcp Pm, hcp Sc (ferromagnetic in r²SCAN, unlike the real metal; the moments lower that metal by about 40 meV per Sc atom) and orthorhombic S₈.", "No moments survive from a start with parallel spins.", "The band gap is indirect, from a point near k = (0.13, 0.09, −0.04) to the zone-boundary point k = (0, 1, 0). The least direct gap lies at a point near k = (0.03, 0.76, −0.03). Here k is in the reciprocal axes of the conventional cell."]}, "run_times": {"relaxation_and_ground_state": ["The learned potential PET-OMat, first guess at the structure, which DFT may not use (12 atoms): 10 s on 4 vCPUs (AMD EPYC).", "Our DFT code, r²SCAN single point, 2 runs (12 atoms): 23 s (36 k-points, spin-polarised) and 36 s (192 k-points) on 4 vCPUs (Intel Xeon).", "Our DFT code, r²SCAN relaxation (12 atoms, 36 k-points, 6 steps): 20 s on 4 vCPUs (Intel Xeon).", "Our DFT code, r²SCAN single point with band energies (12 atoms, 36 k-points, bands at 95 k-points): 8 s on 16 vCPUs (Intel Xeon).", "Our DFT code, r²SCAN single point with band energies, 3 runs (12 atoms, 36 k-points): from 14 s (bands at 47 k-points) to 21 s (bands at 45 k-points) on 4 vCPUs (Intel Xeon), summing to 49 s.", "Together these used 11 vCPU-minutes."]}}